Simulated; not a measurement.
{"formula": "Ti2Bi", "space_group": "I4/mmm", "property": "a calculation that gave no result", "of": {"calculation": "magnetocrystalline anisotropy", "settings": {"functional": "r2SCAN", "self-consistent": false}}, "method": {"name": "magnetocrystalline anisotropy, for the crystal as relaxed in r²SCAN", "program": "dft"}, "notes": ["The remaining notes are on the crystal's structure and ground state.", "A crystal with this formula and space group has been made, but this one began from another, predicted structure, and needn't have the same arrangement of atoms."], "caution": "The crystal's structure or ground state is in some doubt; see the notes after the results.", "structure": {"cell": {"a": 3.591, "c": 9.011}, "sites": [["Ti", "4e", 0, 0, 0.3307], ["Bi", "2a", 0, 0, 0]], "relaxed_in": "r²SCAN", "starting_structure": "a calculated one from the Open Quantum Materials Database"}, "ground_state": {"method": "r²SCAN", "program": "dft", "energy_above_hull_meV_per_atom": 61, "magnetic_order": "ferromagnetic"}, "notes_on_the_results": {"notes": ["The anisotropy is not settled, since the spins' response to spin–orbit coupling could not be solved.", "The remaining notes are on the crystal's structure and ground state.", "The crystal lies 61 meV per atom above another structure of this formula, one from the Materials Project in space group I4/mmm too but with its atoms arranged differently.", "DFT often gives a metal weak moments that the real one lacks, so this one's may not be real."]}, "run_times": {"this_calculation": ["r²SCAN single point with force-theorem magnetic anisotropy, stopped by an error (3 atoms, 864 k-points, spin-polarised): 12 s on 16 vCPUs (AMD EPYC)."]}}